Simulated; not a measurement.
{"formula": "EuPd2Sn2", "space_group": "P4/nmm", "property": "Mössbauer parameters", "of": {"nucleus": "119Sn"}, "method": {"name": "r²SCAN", "program": "dft", "known_error": "In our tests its isomer shifts missed 27 measured ones by 0.12 mm/s on average, and its splittings were typically a quarter off, and too large for tin(II)."}, "notes": ["The parameters are for atoms at rest. Velocities are for the γ ray of 23.87 keV. The splitting has the sign of eQVzz, for the excited level's tabulated quadrupole moment Q of −132 mb (Stone, IAEA, INDC(NDS)-0833, 2021). A site's number counts its element's sites in the structure's order.", "The hyperfine field rests on the calculated magnetic order, leaves out its orbital and dipolar parts, and isn't given as a value. At Sb in Pd₂MnSb it was 15% too large (Phys. Rev. C 13, OSTI 7362589).", "The isomer shift is against CaSnO₃ or SnO₂, from the density at the nucleus by a straight line that is fitted to the measured shifts of 27 sites. How well it ranks similar crystals hasn't been tested.", "Spin–orbit coupling is left out, which can move the gradients at and beside Eu and Sn. In our tests it moved some heavy elements' by next to nothing, and Bi's in Bi₂Se₃ by over half.", "The gradients are those of the magnetic state, whose order, uneven filling of the orbitals or slight distortion can give a site a gradient or an asymmetry that the structure's symmetry forbids.", "The remaining notes are on the crystal's structure and ground state.", "r²SCAN puts Eu's filled 4f levels too high, which narrows the gap of a compound of divalent Eu or closes it, and its volume can be 5% too small.", "r²SCAN can choose the wrong magnetic order in a metal."], "caution": "The crystal's structure or ground state is in some doubt; see the notes after the results.", "structure": {"origin_choice": 2, "cell": {"a": 4.589, "c": 10.77}, "sites": [["Eu", "2c", 0.25, 0.25, 0.2452], ["Pd", "2a", 0.75, 0.25, 0], ["Pd", "2c", 0.25, 0.25, 0.6314], ["Sn", "2b", 0.75, 0.25, 0.5], ["Sn", "2c", 0.25, 0.25, 0.8756]], "relaxed_in": "r²SCAN", "starting_structure": "a calculated one from the Materials Project"}, "values": {"sites": {"Sn1": {"isomer_shift_mm_per_s": 1.81, "quadrupole_splitting_mm_per_s": 1.09, "Vzz_1e21_V_per_m2": -13.1, "asymmetry": 0.0, "Vzz_axis": "along c", "contact_hyperfine_field_T": null}, "Sn2": {"isomer_shift_mm_per_s": 1.78, "quadrupole_splitting_mm_per_s": 0.03, "Vzz_1e21_V_per_m2": -0.33, "asymmetry": 0.2, "Vzz_axis": "along c (towards a neighbouring Pd)", "contact_hyperfine_field_T": null}}, "mean_isomer_shift_mm_per_s": 1.79}, "ground_state": {"method": "r²SCAN", "program": "dft", "energy_above_hull_meV_per_atom": 0, "magnetic_order": "antiferromagnetic"}, "notes_on_the_results": {"notes": ["At Sn1 the calculation gives a contact hyperfine field of zero.", "At Sn2 the calculation gives a contact hyperfine field of size 3.3 T.", "By Löwdin's projections, Sn1's valence shell holds 1.35 s and 2.73 p electrons, of which the p orbital along the axis of Vzz holds 1.05 electrons, and the two across it 0.84 each on average; Sn2's valence shell holds 1.35 s and 2.82 p electrons, of which the p orbital along the axis of Vzz holds 0.92 electrons, and the two across it 0.95 each on average. These counts move charge from anions to cations, so they compare only between sites with like neighbours, and to about 0.03 electron. In our tests such counts followed large changes of a gradient, but not always those of about 10%. In a few test crystals an s electron was worth about +3.6 mm/s of shift, and a p electron −0.4.", "The remaining notes are on the crystal's structure and ground state.", "Spin–orbit coupling takes the ground state's density of states at the Fermi level from 0.63 to 0.83 per eV per atom. So large a change may come from a sharp peak, and is then unreliable."]}, "run_times": {"this_property": ["r²SCAN single point with electric field gradients, 2 runs (20 atoms, spin-polarised): 53 s (192 k-points) and 65 s (392 k-points) on 16 vCPUs (AMD EPYC).", "r²SCAN single point (20 atoms, 192 k-points, spin-polarised): 70 s on 16 vCPUs (AMD EPYC).", "Together these used 50 vCPU-minutes."]}}